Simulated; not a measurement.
{"formula": "Ba3P3O10Cl", "space_group": "Pca2_1", "property": "the gap and the moments in a hybrid functional", "method": {"name": "a hybrid functional, starting from the crystal as relaxed in r²SCAN", "program": "dft", "settings": {"hybrid": "r2SCANh"}, "run_in": "r²SCANh", "as_run": ["The DFT code calculated the crystal as relaxed in r²SCAN, with no atom moved, in r²SCANh, which has 10% exact exchange at every range, with the rest of exchange and correlation from r²SCAN."], "in_general": "Bands and any moments are made self-consistent in the hybrid from the ground state's magnetic order, with atoms held and without spin–orbit coupling. The less a crystal screens, the more exact exchange it needs. In our tests against 125 nonmagnetic solids' measured gaps, HSE06 was mostly nearer where PBE0 gave under 5 eV, which averaged 0.5 too wide. PBE0 was nearer above. Beyond 6.5 eV both fell short. The DFT code gives the levels and the moments, and our own scripts find the band edges among them."}, "notes": ["The DFT code calculated the crystal as relaxed in r²SCAN, with no atom moved, in r²SCANh, which has 10% exact exchange at every range, with the rest of exchange and correlation from r²SCAN."], "values": {"band_gap_by_r²SCANh_in_eV": 6.86}, "structure": {"cell": {"a": 14.265, "b": 5.607, "c": 14.203}, "sites": [["Ba", "4a", 0.0582, 0.0126, 0], ["Ba", "4a", 0.1838, 0.5013, 0.4265], ["Ba", "4a", 0.2027, 0.9981, 0.7127], ["P", "4a", 0.0327, 0.4997, 0.6537], ["P", "4a", 0.0833, 0.5132, 0.8605], ["P", "4a", 0.1789, 0.4904, 0.1306], ["O", "4a", 0.0085, 0.5159, 0.9361], ["O", "4a", 0.0243, 0.5377, 0.7637], ["O", "4a", 0.0484, 0.2415, 0.6315], ["O", "4a", 0.0686, 0.4099, 0.1247], ["O", "4a", 0.0988, 0.6769, 0.6103], ["O", "4a", 0.1381, 0.2809, 0.8577], ["O", "4a", 0.1469, 0.731, 0.8652], ["O", "4a", 0.1864, 0.7347, 0.0854], ["O", "4a", 0.2096, 0.4855, 0.2322], ["O", "4a", 0.2219, 0.2904, 0.072], ["Cl", "4a", 0.1204, 0.9979, 0.3605]], "relaxed_in": "r²SCAN", "starting_structure": "a measured one from the Crystallography Open Database"}, "notes_on_the_results": {"notes": ["Band gap (r²SCANh): 6.86 eV, direct, at Γ. r²SCAN's own gap is 6.02 eV, and direct."]}, "run_times": {"this_calculation": ["r²SCANh single point with band energies (68 atoms, 4 k-points, bands at 6 k-points): 4.1 min on 32 vCPUs (AMD EPYC)."]}}